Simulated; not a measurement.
{"formula": "ZrN", "space_group": "Fm-3m", "property": "the elastic constants, and the bulk, shear and Young's moduli", "method": {"name": "small strains, starting from the crystal as relaxed in revPBE", "program": "our DFT code", "run_in": "revPBE", "as_run": ["Our DFT code strained the relaxed crystal, in revPBE."], "in_general": "The cell is strained slightly along each independent direction, its atoms are relaxed, and the elastic constants are read from the stresses, in the ground state's own method and magnetic order. The moduli are Hill's means for a dense polycrystal at 0 K. They say how a perfect crystal gives at first, and nothing of when it yields or breaks. Our DFT code, VASP or ABINIT gives the forces and stresses, and our own scripts fit the constants to them. Outside our DFT code they also relax the atoms, and they correct VASP's stress for its cutoff."}, "notes": ["Our DFT code strained the relaxed crystal, in revPBE."], "structure": {"cell": {"a": 4.612}, "sites": [["Zr", "4a", 0, 0, 0], ["N", "4b", 0.5, 0.5, 0.5]], "relaxed_in": "revPBE", "starting_structure": "a measured one from the Crystallography Open Database"}, "values": {"bulk_modulus_in_GPa": 242, "shear_modulus_in_GPa": 144, "Young's_modulus_in_GPa": 360}, "notes_on_the_results": {"notes": ["Elastic constants in GPa (atoms relaxed under strains of about 2%): C₁₁ = 507, C₁₂ = 109, C₄₄ = 115.", "A polycrystal, by Hill's mean: bulk modulus 242 GPa, shear modulus 144 GPa, Young's modulus 360 GPa, Poisson's ratio 0.25."]}, "run_times": {"this_calculation": ["Our DFT code, revPBE relaxation in a fixed cell for the elastic constants, 2 runs (2 atoms, 25×25×25 k-mesh, 1 step): 3 to 9 s each on 16 vCPUs."]}}